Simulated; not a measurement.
{"formula": "La6Ag5In", "space_group": "Cmmm", "property": "orbital make-up of the electronic states", "method": {"name": "r²SCAN, with Löwdin's projections of the states", "program": "our DFT code", "known_error": "In our tests on 61 crystals, our DFT code and VASP agreed within 0.05 eV on a centre and 1 point on a share nine times in ten, but another choice of orbitals often changes a share by 10 to 60% of itself, and typically moves a centre by 0.1 eV, or by 0.3 for an early metal's d and 0.7 for a metal's p."}, "notes": ["Our DFT code projects the states on free atoms' orbitals, made orthogonal by Löwdin's method, and our own script averages over energy, so counts and shares are approximate.", "A shell's centre is the mean energy of the middle 80% of its filled states, over all its element's atoms, and its marks are the means around their 10% and 90% points. Its count includes its share of the bonds, so a formally empty shell has one too.", "Energies are from the Fermi level, and states are counted down to −12 eV, or −17 for La 5d, In 5s and In 5p. A shell may have gaps between its marks, so its centre is a mean and needn't be a level. Weight in a distant band can pull a mark far out, and the centre too.", "Densities of states are of both spins, and are converged to about 5%, except beside narrow peaks and in dips. Those at the Fermi level are averaged over about 0.1 eV, so beside a steep edge they take in its tail.", "The rest of the states lies in shells that aren't named, such as most elements' outer s, or in no orbital, as between the atoms. Most metals' empty p shells aren't projected on, so their neighbours' counts and shares take in part of that weight.", "The d shell of La is wide enough to take in part of the neighbours' states, so its weight in the filled states and at the Fermi level can be too high.", "The f shell of La is empty in the free atom, so its count is mixed in from other states, and its weight in the filled states and at the Fermi level depends much on the projection.", "These states are calculated without spin–orbit coupling, which would split In 5p."], "structure": {"cell": {"a": 5.375, "b": 16.231, "c": 7.789}, "sites": [["La", "4k", 0, 0, 0.2385], ["La", "8n", 0, 0.3289, 0.2501], ["Ag", "2b", 0.5, 0, 0], ["Ag", "4i", 0, 0.1664, 0], ["Ag", "4j", 0, 0.156, 0.5], ["In", "2c", 0.5, 0, 0.5]], "relaxed_in": "r²SCAN", "starting_structure": "a calculated one from the Alexandria database"}, "values": {"filled_shells": {"La 5d": {"electrons_per_atom": 2.2, "centre_eV": -1.76, "lower_mark_eV": -4.9, "upper_mark_eV": -0.3}, "La 4f": {"electrons_per_atom": 0.1, "centre_eV": -1.4, "lower_mark_eV": -5.0, "upper_mark_eV": -0.1}, "Ag 4d": {"electrons_per_atom": 9.7, "centre_eV": -5.06, "lower_mark_eV": -5.3, "upper_mark_eV": -4.8}, "In 5s": {"electrons_per_atom": 1.2, "centre_eV": -5.45, "lower_mark_eV": -6.1, "upper_mark_eV": -3.4}, "In 5p": {"electrons_per_atom": 2.2, "centre_eV": -1.45, "lower_mark_eV": -3.5, "upper_mark_eV": -0.4}}, "states_at_the_fermi_level_per_eV_per_atom": 0.79, "mean_states_per_eV_per_atom_in_ranges_from_the_fermi_level": {"−1.5 to 0 eV": 0.69, "−0.3 to 0 eV": 0.67, "0 to 0.3 eV": 1.24, "0 to 1.5 eV": 1.43}, "shares_at_the_fermi_level_percent": {"La 5d": 73, "La 4f": 7, "In 5p": 4, "Ag 4d": 4, "the rest": 13}, "states_at_the_fermi_level_per_eV_per_atom_of_its_element": {"La 5d": 1.15, "La 4f": 0.1, "Ag 4d": 0.069, "In 5s": 0.034, "In 5p": 0.35}}, "ground_state": {"method": "r²SCAN", "program": "our DFT code", "energy_above_hull_meV_per_atom": 13, "magnetic_order": "none"}, "notes_on_the_results": {"notes": ["Within 1.5 eV of the Fermi level the density of states, per eV and atom and averaged over about 0.1 eV, is highest (4.17) at the upper end of that range. Within 1.5 eV of the Fermi level it is lowest (0.43) at the lower end of that range."]}, "run_times": {"this_property": ["Our DFT code, r²SCAN single point with density of states (12 atoms, 245 k-points, 1,521-point k-mesh for the density of states): 73 s on 16 vCPUs (AMD EPYC)."]}}